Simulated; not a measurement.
{"series": "Crystals in P-62m with 3 In, 1+2 Pt and 3 X in the primitive cell: Hall coefficients", "what_changes": "the element X, and at times its site or the structure's type", "about": "These values are gathered from the members' own records, and the series may have further members that aren't given here. A pair of members is compared in the methods that have both. The methods disagree on it if two put it in opposite orders, each by more than any stated margin, and it's otherwise too close to tell if one is within that margin. Signs are counted likewise. A percentage is null where the mean size is within the margin. Agreement between methods doesn't show that they're right.", "quantities": [{"quantity": "the mean weak-field Hall coefficient at 295 K, for equal mean free paths, in 1e-10 m³/C", "methods_and_checks": ["Plane-wave PAW DFT, on perfect crystals at zero pressure, some of which may really be disordered, or stable only at another pressure or temperature. The main method is r²SCAN. Every method takes the main one's 0 K lattice. The transport is semiclassical, and the scattering isn't calculated: all states are assumed to have equal paths. The mean is a third of the Hall tensor's trace, and is negative for electrons. Our Hall coefficients missed their lab check, which was fixed beforehand for equal paths. In 15 nonmagnetic compounds at room temperature, two of them silicides and none an aluminide, the main method's differed from the measured ones by a median 59%, with one sign wrong, and 5 of 14 elements' signs were wrong too. For equal times the compounds' differed by 57%, with no sign wrong. With the phonons' own scattering they differed by 39%, with no sign wrong, in the 14 that gave a value. Most of the measurements are of films or were read off figures, and three doubtful ones were left out. Other studies of three of our worst misses, which we looked for only afterwards, differ from those used by up to tenfold and lie nearer to ours, so these figures may overstate our errors up to twofold."], "members": [{"member": "ScPtIn (P-62m)", "note": "In HSE06 the program warned of a possible lower state, with a gap or unpaired spins, though true metals can get that warning too. None was searched for. In r²SCAN its ρλ differs 2.3-fold between directions, so a polycrystal's Hall coefficient can lie far from this mean.", "r²SCAN": 4.48, "PBEsol": 4.47, "LAK": 4.17, "HSE06": 3.47, "r²SCAN with spin–orbit coupling": 4.88}, {"member": "YPtIn (P-62m)", "note": "In HSE06 the program warned of a possible lower state, with a gap or unpaired spins, though true metals can get that warning too. None was searched for. In r²SCAN its ρλ differs 2.2-fold between directions, so a polycrystal's Hall coefficient can lie far from this mean.", "r²SCAN": 4.8, "PBEsol": 5.39, "LAK": 4.71, "HSE06": 4.52, "r²SCAN with spin–orbit coupling": 4.91}, {"member": "LaPtIn (P-62m)", "note": "In HSE06 the program warned of a possible lower state, with a gap or unpaired spins, though true metals can get that warning too. None was searched for.", "r²SCAN": 2.37, "PBEsol": 2.1, "LAK": 3.0, "HSE06": 2.65, "r²SCAN with spin–orbit coupling": 3.56}, {"member": "LuPtIn (P-62m)", "note": "In HSE06 the program warned of a possible lower state, with a gap or unpaired spins, though true metals can get that warning too. None was searched for. In r²SCAN its ρλ differs 2.3-fold between directions, so a polycrystal's Hall coefficient can lie far from this mean.", "r²SCAN": 3.73, "PBEsol": 4.78, "LAK": 3.16, "HSE06": 2.05, "r²SCAN with spin–orbit coupling": 3.1}], "agreement": {"margin": 0.05, "all methods": {"on_each_member's_sign": {"agree": 4, "disagree": 0}, "on_each_pair's_order": {"agree": 3, "disagree": 2, "too_close_to_tell": 1}}, "PBEsol against r²SCAN": {"on_each_member's_sign": {"agree": 4, "disagree": 0}, "on_each_pair's_order": {"agree": 5, "disagree": 1}, "mean_difference": 0.34, "mean_absolute_difference_as_percent_of_the_mean_size": 12.5, "mean_absolute_difference_in_changes_between_members_as_percent_of_their_mean_size": 56.7}, "LAK against r²SCAN": {"on_each_member's_sign": {"agree": 4, "disagree": 0}, "on_each_pair's_order": {"agree": 6, "disagree": 0}, "mean_difference": -0.085, "mean_absolute_difference_as_percent_of_the_mean_size": 10.4, "mean_absolute_difference_in_changes_between_members_as_percent_of_their_mean_size": 47.5}, "HSE06 against r²SCAN": {"on_each_member's_sign": {"agree": 4, "disagree": 0}, "on_each_pair's_order": {"agree": 5, "disagree": 1}, "mean_difference": -0.673, "mean_absolute_difference_as_percent_of_the_mean_size": 21.1, "mean_absolute_difference_in_changes_between_members_as_percent_of_their_mean_size": 82.2}, "r²SCAN with spin–orbit coupling against r²SCAN": {"on_each_member's_sign": {"agree": 4, "disagree": 0}, "on_each_pair's_order": {"agree": 4, "disagree": 1, "too_close_to_tell": 1}, "mean_difference": 0.267, "mean_absolute_difference_as_percent_of_the_mean_size": 15.1, "mean_absolute_difference_in_changes_between_members_as_percent_of_their_mean_size": 71.5}}}, {"quantity": "the mean weak-field Hall coefficient at 295 K, for equal relaxation times, in 1e-10 m³/C", "methods_and_checks": ["Plane-wave PAW DFT, on perfect crystals at zero pressure, some of which may really be disordered, or stable only at another pressure or temperature. The main method is r²SCAN. Every method takes the main one's 0 K lattice. The transport is semiclassical, and the scattering isn't calculated: all states are assumed to have equal times. The mean is a third of the Hall tensor's trace, and is negative for electrons. Our Hall coefficients missed their lab check, which was fixed beforehand for equal paths. In 15 nonmagnetic compounds at room temperature, two of them silicides and none an aluminide, the main method's differed from the measured ones by a median 59%, with one sign wrong, and 5 of 14 elements' signs were wrong too. For equal times the compounds' differed by 57%, with no sign wrong. With the phonons' own scattering they differed by 39%, with no sign wrong, in the 14 that gave a value. Most of the measurements are of films or were read off figures, and three doubtful ones were left out. Other studies of three of our worst misses, which we looked for only afterwards, differ from those used by up to tenfold and lie nearer to ours, so these figures may overstate our errors up to twofold."], "members": [{"member": "ScPtIn (P-62m)", "note": "In HSE06 the program warned of a possible lower state, with a gap or unpaired spins, though true metals can get that warning too. None was searched for. In r²SCAN its ρλ differs 2.3-fold between directions, so a polycrystal's Hall coefficient can lie far from this mean.", "r²SCAN": 6.22, "PBEsol": 6.31, "LAK": 6.04, "HSE06": 5.37, "r²SCAN with spin–orbit coupling": 6.71}, {"member": "YPtIn (P-62m)", "note": "In HSE06 the program warned of a possible lower state, with a gap or unpaired spins, though true metals can get that warning too. None was searched for. In r²SCAN its ρλ differs 2.2-fold between directions, so a polycrystal's Hall coefficient can lie far from this mean.", "r²SCAN": 6.6, "PBEsol": 7.35, "LAK": 6.39, "HSE06": 6.5, "r²SCAN with spin–orbit coupling": 7.5}, {"member": "LaPtIn (P-62m)", "note": "In HSE06 the program warned of a possible lower state, with a gap or unpaired spins, though true metals can get that warning too. None was searched for.", "r²SCAN": 4.71, "PBEsol": 4.39, "LAK": 5.53, "HSE06": 5.07, "r²SCAN with spin–orbit coupling": 7.84}, {"member": "LuPtIn (P-62m)", "note": "In HSE06 the program warned of a possible lower state, with a gap or unpaired spins, though true metals can get that warning too. None was searched for. In r²SCAN its ρλ differs 2.3-fold between directions, so a polycrystal's Hall coefficient can lie far from this mean.", "r²SCAN": 7.23, "PBEsol": 8.12, "LAK": 6.65, "HSE06": 5.42, "r²SCAN with spin–orbit coupling": 8.36}], "agreement": {"margin": 0.05, "all methods": {"on_each_member's_sign": {"agree": 4, "disagree": 0}, "on_each_pair's_order": {"agree": 2, "disagree": 3, "too_close_to_tell": 1}}, "PBEsol against r²SCAN": {"on_each_member's_sign": {"agree": 4, "disagree": 0}, "on_each_pair's_order": {"agree": 6, "disagree": 0}, "mean_difference": 0.352, "mean_absolute_difference_as_percent_of_the_mean_size": 8.3, "mean_absolute_difference_in_changes_between_members_as_percent_of_their_mean_size": 54.0}, "LAK against r²SCAN": {"on_each_member's_sign": {"agree": 4, "disagree": 0}, "on_each_pair's_order": {"agree": 6, "disagree": 0}, "mean_difference": -0.0375, "mean_absolute_difference_as_percent_of_the_mean_size": 7.2, "mean_absolute_difference_in_changes_between_members_as_percent_of_their_mean_size": 53.3}, "HSE06 against r²SCAN": {"on_each_member's_sign": {"agree": 4, "disagree": 0}, "on_each_pair's_order": {"agree": 4, "disagree": 1, "too_close_to_tell": 1}, "mean_difference": -0.6, "mean_absolute_difference_as_percent_of_the_mean_size": 12.6, "mean_absolute_difference_in_changes_between_members_as_percent_of_their_mean_size": 91.4}, "r²SCAN with spin–orbit coupling against r²SCAN": {"on_each_member's_sign": {"agree": 4, "disagree": 0}, "on_each_pair's_order": {"agree": 4, "disagree": 2}, "mean_difference": 1.41, "mean_absolute_difference_as_percent_of_the_mean_size": 22.8, "mean_absolute_difference_in_changes_between_members_as_percent_of_their_mean_size": 102.6}}}, {"quantity": "the transverse magnetoresistance at 295 K, in 10 T and for a path of 10 nm, in %", "methods_and_checks": ["Plane-wave PAW DFT, on perfect crystals at zero pressure, some of which may really be disordered, or stable only at another pressure or temperature. The main method is r²SCAN. Every method takes the main one's 0 K lattice. The transport is semiclassical, and the scattering isn't calculated: all states are assumed to have equal paths. It's a mean over three axes at right angles, and has no lab check."], "members": [{"member": "ScPtIn (P-62m)", "note": "In HSE06 the program warned of a possible lower state, with a gap or unpaired spins, though true metals can get that warning too. None was searched for.", "r²SCAN": 1.1, "PBEsol": 1.1, "LAK": 1.2, "HSE06": 1.4, "r²SCAN with spin–orbit coupling": 0.82}, {"member": "YPtIn (P-62m)", "note": "In HSE06 the program warned of a possible lower state, with a gap or unpaired spins, though true metals can get that warning too. None was searched for.", "r²SCAN": 2.3, "PBEsol": 2.4, "LAK": 2.3, "HSE06": 2.5, "r²SCAN with spin–orbit coupling": 2.3}, {"member": "LaPtIn (P-62m)", "note": "In HSE06 the program warned of a possible lower state, with a gap or unpaired spins, though true metals can get that warning too. None was searched for.", "r²SCAN": 2.6, "PBEsol": 2.7, "LAK": 2.6, "HSE06": 2.5, "r²SCAN with spin–orbit coupling": 2.0}, {"member": "LuPtIn (P-62m)", "note": "In HSE06 the program warned of a possible lower state, with a gap or unpaired spins, though true metals can get that warning too. None was searched for.", "r²SCAN": 3.1, "PBEsol": 3.1, "LAK": 3.1, "HSE06": 3.0, "r²SCAN with spin–orbit coupling": 2.6}], "agreement": {"margin": 0.01, "all methods": {"on_each_member's_sign": {"agree": 4, "disagree": 0}, "on_each_pair's_order": {"agree": 5, "disagree": 1}}, "PBEsol against r²SCAN": {"on_each_member's_sign": {"agree": 4, "disagree": 0}, "on_each_pair's_order": {"agree": 6, "disagree": 0}, "mean_difference": 0.05, "mean_absolute_difference_as_percent_of_the_mean_size": 2.2, "mean_absolute_difference_in_changes_between_members_as_percent_of_their_mean_size": 6.3}, "LAK against r²SCAN": {"on_each_member's_sign": {"agree": 4, "disagree": 0}, "on_each_pair's_order": {"agree": 6, "disagree": 0}, "mean_difference": 0.025, "mean_absolute_difference_as_percent_of_the_mean_size": 1.1, "mean_absolute_difference_in_changes_between_members_as_percent_of_their_mean_size": 4.8}, "HSE06 against r²SCAN": {"on_each_member's_sign": {"agree": 4, "disagree": 0}, "on_each_pair's_order": {"agree": 5, "disagree": 0, "too_close_to_tell": 1}, "mean_difference": 0.075, "mean_absolute_difference_as_percent_of_the_mean_size": 7.7, "mean_absolute_difference_in_changes_between_members_as_percent_of_their_mean_size": 23.8}, "r²SCAN with spin–orbit coupling against r²SCAN": {"on_each_member's_sign": {"agree": 4, "disagree": 0}, "on_each_pair's_order": {"agree": 5, "disagree": 1}, "mean_difference": -0.345, "mean_absolute_difference_as_percent_of_the_mean_size": 15.2, "mean_absolute_difference_in_changes_between_members_as_percent_of_their_mean_size": 32.1}}}]}